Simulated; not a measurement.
{"formula": "C8H10CuN4O6", "space_group": "P-1", "property": "orbital make-up of the electronic states", "method": {"name": "r²SCAN+rVV10, with Löwdin's projections of the states", "program": "our DFT code", "known_error": "In our tests on 61 crystals, our DFT code and VASP agreed within 0.05 eV on a centre and 1 point on a share nine times in ten, but another choice of orbitals often changes a share by 10 to 60% of itself, and typically moves a centre by 0.1 eV, or by 0.3 for an early metal's d and 0.7 for a metal's p."}, "notes": ["Our DFT code projects the states on free atoms' orbitals, made orthogonal by Löwdin's method, and our own script averages over energy, so counts and shares are approximate.", "A shell's centre is the mean energy of the middle 80% of its filled states, over all its element's atoms, and its marks are the means around their 10% and 90% points. Its count includes its share of the bonds, so a formally empty shell has one too.", "Energies are from the valence-band top, and states are counted down to −12 eV. A shell may have gaps between its marks, so its centre is a mean and needn't be a level. Weight in a distant band can pull a mark far out, and the centre too.", "The shares of the highest filled and the lowest empty state are means over any states that are degenerate with them. Those within 0.3 eV can differ, since a flatter band nearby can outweigh that state.", "The rest of the states lies in shells that aren't named, such as most elements' outer s, or in no orbital, as between the atoms. Most metals' empty p shells aren't projected on, so their neighbours' counts and shares take in part of that weight.", "The remaining notes are on the crystal's structure and ground state.", "r²SCAN binds monovalent Cu in oxides too weakly against divalent Cu and the metal, by about 0.1 eV for each Cu atom in our test against measurement. So it makes Cu₂O unstable against CuO and Cu, though the real one is stable.", "Without a U, the gap in r²SCAN+rVV10 of a compound with moments on an open d shell can be several times too narrow.", "r²SCAN+rVV10 can choose the wrong magnetic order, or give one to a crystal that really has none."], "caution": "Some of these results are doubtful; see the notes after them.", "values": {"filled_shells": {"Cu 3d": {"electrons_per_atom": 9.2, "centre_eV": -2.15, "lower_mark_eV": -4.5, "upper_mark_eV": -0.6}, "C 2p": {"electrons_per_atom": 2.4, "centre_eV": -5.94, "lower_mark_eV": -10.9, "upper_mark_eV": -1.1}, "O 2p": {"electrons_per_atom": 4.8, "centre_eV": -4.22, "lower_mark_eV": -8.0, "upper_mark_eV": -1.4}, "N 2p": {"electrons_per_atom": 3.7, "centre_eV": -5.96, "lower_mark_eV": -10.8, "upper_mark_eV": -2.1}, "H 1s": {"electrons_per_atom": 0.5, "centre_eV": -7.5, "lower_mark_eV": -10.9, "upper_mark_eV": -5.0}}, "shares_within_0.3_eV_of_the_valence_band_top_percent": {"C 2p": 44, "Cu 3d": 23, "O 2p": 17, "N 2p": 13, "the rest": 3}, "shares_within_0.3_eV_of_the_conduction_band_bottom_percent": {"Cu 3d": 62, "O 2p": 16, "N 2p": 11, "C 2p": 2, "H 1s": 1, "the rest": 8}, "shares_of_the_highest_filled_state_percent": {"C 2p": 80, "N 2p": 14, "Cu 3d": 3, "O 2p": 3, "the rest": 1}, "shares_of_the_lowest_empty_state_percent": {"Cu 3d": 62, "O 2p": 16, "N 2p": 11, "C 2p": 2, "H 1s": 1, "the rest": 8}, "other_spins_edge_below_the_valence_band_top_eV": 0.02, "other_spins_edge_above_the_conduction_band_bottom_eV": 1.19, "top_and_bottom_have_opposite_spins": false}, "structure": {"cell": {"a": 6.793, "b": 9.031, "c": 9.794, "alpha": 103.28, "beta": 107.57, "gamma": 103.25}, "sites": [["Cu", "2i", 0.2246, 0.354, 0.1259], ["C", "2i", 0.1793, 0.0727, 0.2646], ["C", "2i", 0.1715, 0.0686, 0.4021], ["C", "2i", 0.2159, 0.3135, 0.3953], ["C", "2i", 0.241, 0.4797, 0.417], ["C", "2i", 0.2686, 0.397, 0.869], ["C", "2i", 0.2815, 0.6931, 0.3485], ["C", "2i", 0.2893, 0.7375, 0.4942], ["C", "2i", 0.3011, 0.2331, 0.8726], ["O", "2i", 0.1356, 0.7481, 0.9989], ["O", "2i", 0.2538, 0.4781, 0.9892], ["O", "2i", 0.2621, 0.4397, 0.7573], ["O", "2i", 0.2981, 0.1986, 0.9917], ["O", "2i", 0.3274, 0.1484, 0.7658], ["O", "2i", 0.3411, 0.8605, 0.8272], ["N", "2i", 0.2089, 0.2268, 0.2627], ["N", "2i", 0.1943, 0.2211, 0.4826], ["N", "2i", 0.2516, 0.532, 0.3016], ["N", "2i", 0.2626, 0.6012, 0.5353], ["H", "2i", 0.1854, 0.6544, 0.9977], ["H", "2i", 0.1655, 0.9764, 0.1699], ["H", "2i", 0.1501, 0.972, 0.4485], ["H", "2i", 0.1997, 0.7978, 0.9358], ["H", "2i", 0.2179, 0.2643, 0.595], ["H", "2i", 0.2659, 0.5943, 0.6384], ["H", "2i", 0.2997, 0.7654, 0.2767], ["H", "2i", 0.3182, 0.8513, 0.5743], ["H", "2i", 0.3472, 0.9664, 0.8162], ["H", "2i", 0.4868, 0.8695, 0.8918]], "relaxed_in": "r²SCAN+rVV10", "starting_structure": "a measured one from the Crystallography Open Database"}, "ground_state": {"method": "r²SCAN+rVV10", "program": "our DFT code", "energy_above_hull_meV_per_atom": 153, "magnetic_order": "ferromagnetic", "kind_of_order_is_decided_in_this_method": false}, "notes_on_the_results": {"notes": ["What a shell has below the lowest energy that is counted, as in the 2s bands of N, O and F, is left out, so its count can be short. That limit may run through a band here, so the marks and centres of C 2p, N 2p and H 1s may depend on it.", "The remaining notes are on the crystal's structure and ground state.", "Its volume ends 6% smaller than in the measured structure from which it began. The calculation leaves out thermal and zero-point expansion.", "The magnetic order is undecided, since the lowest states are too close to rank with confidence."]}, "run_times": {"this_property": ["Our DFT code, r²SCAN+rVV10 single point with density of states (58 atoms, 36 k-points, 441-point k-mesh for the density of states, spin-polarised): 8.6 min on 16 vCPUs (Intel Xeon)."]}}